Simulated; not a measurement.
{"material": "amorphous SiO₂/largely crystalline HfO₂ with an oxide layer of 75% Sn and 25% Ti", "family": "dipole layers between amorphous silica and largely crystalline hafnia", "design": {"dopant": "Ti", "codopant": "Sn", "share": 75}, "added_cations_1e14_per_cm2": {"Sn": 5.44, "Ti": 1.81}, "method": "Learned potentials made this structure. NEP89 quenched the two films, and PET-MAD relaxed them, and then, with every mass set to 25 u, melted the middle of the stack at 5000 K, held it at 3200 K for 4.5 ps, cooled it to 1400 K in 9 ps and then to 100 K, and relaxed it. r²SCAN at 500 eV (PAW, Γ point, dipole correction) then relaxed it for up to 12 steps, towards 0.12 eV/Å. Atoms tagged 0 stayed where the potentials put them, and those tagged 2 moved as one body. The undoped stacks' and crystalline oxides' values were calculated beforehand in the DFT code, with the same PAW files. A threshold shift is the vacuum step of a blank, which is the same stack with a layer of HfO₂, less this stack's.", "check_against_measurements": "This method missed its check: for six elements, differences between mean shifts were 0.32 V off, where 0.25 was allowed and predicting no change gives 0.44. That supports a large change's direction, and not its size. The other quantities are unchecked. No measured shift was compared for Sn. Measured with Ti alone, in other stacks: about +0.25 V for 1 nm of its oxide (Maeng et al., Applied Physics Letters 96, 082905, 2010).", "limits": "There is no silicon channel, gate metal or fixed charge, and the layer was put at the interface by hand. The potentials have no explicit long-range electrostatics. PET-MAD's energies favour large dipoles more than r²SCAN's do, so it probably exaggerates differences between layers. The slab's free faces can set its gap. The melt's height is fixed by an assumed volume for each oxide, which the added thickness mostly repeats.", "note": "This is one small glass. Its step scatters from glass to glass by 0.6 to 1.2 V, depending on the layer, so only the mean of many is a prediction. A state's shares are as the DFT code divides it among the atoms, and another division would give other shares.", "zero_of_the_shifts": "The blank only adds HfO₂ to HfO₂, which should shift nothing, yet its vacuum step lies 0.26 ± 0.05 V from that of the stack with no layer, for an unknown cause. So the zero of these shifts is unsure by about that much, and those from the blank were mostly more negative than the measured ones. This layer's mean shift is negative from the blank and positive from the stack with no layer, so the calculation doesn't show which way it moves a threshold.", "threshold_shift_of_all_cells_V": {"mean": -0.177, "standard_error": 0.064, "cells": 120, "mean_from_the_stack_with_no_layer": 0.059}, "r2SCAN": {"vacuum_step_hafnia_less_silica_eV": -2.126, "slab_gap_eV": 3.048, "highest_filled_state_shares": {"Si": 0.02, "O": 0.96, "Hf": 0.01, "Ti": 0.0, "Sn": 0.01}, "lowest_empty_state_shares": {"Si": 0.02, "O": 0.37, "Hf": 0.03, "Ti": 0.44, "Sn": 0.15}, "threshold_shift_V": 0.432, "largest_force_left_eV_per_angstrom": 0.121, "dopants": {"Sn": {"effective_coordination_number": 5.14, "oxygen_bond_angstrom": 2.034, "share_of_its_oxygens_on_Si": 0.46, "share_of_its_oxygens_on_Hf": 0.46}, "Ti": {"effective_coordination_number": 4.25, "oxygen_bond_angstrom": 1.849, "share_of_its_oxygens_on_Si": 0.11, "share_of_its_oxygens_on_Hf": 0.56}}, "Si_O_Si_bridges": 40, "oxygens_on_one_Si": 16, "O_O_bonds": 0}, "structure_from_the_learned_potentials": {"cell_angstrom": [10.5, 10.5, 29.0], "elements": "Si O O O O O Si O O O O O Si Si O Si O O O Si O O O Si O Si Si Si O O Si Si O Si Si Si O O O Si Si O Si O O Si O O O O O Si O Si O O O O Si O Si O Si O O O O O O O O O O O O O O O Hf Hf O O O O O Hf Hf Hf Hf O O O O O O O Hf O Hf Hf O Hf O Hf Hf O O O O O Hf O O O O O O Hf O O O Hf O O Hf Hf O Hf O O Hf O Hf Hf O Hf O O O O O O Hf Hf O O O Ti Sn O O O O O Sn Sn O O O O Ti Sn O O Sn Sn O O", "tags": "110111110011111110000100100001110110001000001000001010101010001011100111111222121221212111212211212222212221112112122112121111122212212211122211111111111111111111111111", "positions_angstrom": [[0.571, 3.642, 10.25], [7.573, 8.114, 13.983], [5.498, 1.942, 7.639], [9.311, 9.885, 12.562], [5.537, 4.373, 13.336], [4.672, 7.924, 11.475], [2.019, 6.162, 9.178], [0.95, 5.222, 15.781], [8.62, 5.064, 6.54], [3.021, 6.167, 7.846], [0.866, 1.081, 12.324], [7.772, 2.908, 13.355], [5.702, 8.964, 10.806], [6.641, 3.575, 12.407], [2.187, 8.725, 11.909], [9.946, 6.474, 13.003], [7.02, 9.148, 11.697], [2.45, 4.68, 5.637], [6.457, 4.384, 7.868], [3.416, 8.642, 6.101], [3.221, 0.674, 7.279], [8.208, 5.828, 9.142], [1.993, 8.897, 6.896], [6.089, 3.212, 6.817], [7.32, 0.143, 14.074], [8.752, 9.887, 7.162], [2.376, 6.126, 6.331], [6.188, 8.374, 7.651], [5.011, 3.895, 5.814], [3.841, 1.849, 9.773], [3.15, 7.424, 11.816], [4.632, 1.438, 11.133], [9.232, 0.253, 5.862], [8.528, 5.369, 10.674], [10.215, 4.283, 16.423], [0.744, 7.982, 7.423], [3.233, 3.182, 7.632], [9.786, 8.64, 7.334], [0.999, 7.429, 8.932], [7.53, 5.58, 7.656], [8.826, 3.444, 6.441], [0.48, 1.343, 7.48], [0.002, 1.269, 5.92], [3.533, 9.895, 5.07], [2.776, 6.437, 10.557], [3.462, 3.5, 6.033], [7.404, 2.807, 5.969], [4.726, 8.61, 7.034], [8.807, 0.345, 8.481], [3.287, 2.171, 5.126], [9.669, 4.236, 10.729], [3.953, 1.818, 8.181], [0.592, 5.335, 12.789], [2.821, 0.724, 5.673], [3.208, 6.492, 13.16], [9.991, 2.781, 5.513], [5.833, 2.427, 11.543], [9.069, 2.975, 7.983], [7.866, 9.395, 13.048], [6.768, 6.92, 7.233], [9.789, 1.638, 8.54], [0.836, 6.633, 6.493], [1.982, 2.199, 12.418], [7.237, 9.408, 6.988], [5.042, 10.439, 10.839], [0.13, 2.125, 9.814], [1.23, 4.729, 9.226], [3.229, 7.18, 5.42], [1.272, 0.677, 5.159], [6.102, 10.474, 18.029], [7.229, 4.667, 11.365], [6.083, 8.56, 9.27], [0.882, 5.249, 20.056], [8.809, 5.28, 20.225], [9.877, 3.045, 15.489], [10.021, 5.311, 23.881], [1.964, 5.317, 23.92], [7.532, 3.569, 22.112], [2.323, 5.334, 17.496], [0.816, 0.062, 23.501], [7.32, 8.564, 16.584], [10.058, 3.561, 21.923], [1.965, 8.811, 23.92], [3.301, 0.021, 18.374], [4.765, 5.323, 23.862], [10.137, 0.116, 19.762], [3.396, 8.816, 22.385], [2.262, 1.784, 18.451], [7.855, 6.809, 15.425], [3.564, 8.75, 20.188], [4.767, 1.822, 23.863], [6.049, 1.729, 19.902], [10.058, 7.063, 21.924], [4.807, 7.068, 21.903], [0.624, 0.576, 17.962], [6.067, 8.856, 20.018], [8.649, 5.319, 22.408], [3.622, 7.0, 18.105], [8.648, 1.819, 22.407], [0.816, 7.064, 23.502], [7.534, 7.071, 22.112], [6.057, 0.071, 23.495], [4.766, 8.82, 23.859], [2.291, 8.606, 18.298], [0.817, 3.563, 23.502], [2.278, 0.063, 22.102], [4.806, 3.566, 21.907], [8.812, 3.39, 18.349], [4.888, 2.723, 15.435], [4.079, 5.313, 20.278], [6.058, 3.57, 23.495], [0.906, 1.945, 19.962], [8.605, 0.003, 18.442], [7.206, 5.321, 23.925], [3.577, 1.806, 20.186], [2.28, 3.566, 22.105], [10.021, 8.819, 23.879], [7.582, 8.696, 18.697], [4.636, 10.32, 15.256], [1.967, 1.812, 23.92], [1.976, 0.056, 14.421], [6.058, 7.071, 23.492], [6.317, 3.847, 18.533], [1.145, 6.845, 18.115], [4.822, 7.134, 19.782], [10.274, 3.629, 19.825], [0.855, 8.875, 19.688], [3.397, 1.816, 22.388], [7.208, 1.822, 23.93], [7.53, 0.072, 22.113], [4.776, 3.473, 19.763], [7.205, 8.822, 23.926], [3.396, 5.318, 22.387], [4.864, 0.02, 19.721], [2.277, 7.066, 22.1], [8.648, 8.822, 22.406], [8.911, 8.83, 20.315], [3.29, 3.646, 18.308], [6.464, 6.712, 18.725], [4.805, 0.069, 21.906], [10.025, 1.813, 23.876], [10.056, 0.059, 21.921], [10.359, 7.0, 19.771], [7.542, 1.784, 18.552], [0.684, 3.906, 17.763], [2.279, 3.027, 13.851], [3.518, 1.511, 12.359], [5.12, 4.47, 15.088], [0.76, 9.641, 12.964], [6.371, 5.569, 15.83], [8.935, 5.309, 16.682], [7.442, 1.535, 16.38], [1.754, 3.358, 11.333], [8.905, 7.147, 18.38], [3.503, 1.383, 14.843], [8.592, 1.738, 14.709], [0.143, 7.814, 13.602], [9.108, 6.601, 11.585], [2.242, 1.661, 16.383], [3.426, 5.148, 15.626], [0.94, 0.182, 16.095], [2.062, 5.138, 14.042], [1.512, 9.05, 16.548], [8.951, 5.869, 14.13], [7.798, 5.239, 18.431], [6.435, 10.288, 15.981], [9.88, 0.268, 15.172], [8.837, 1.774, 20.272]]}, "structure_after_r2SCAN": {"cell_angstrom": [10.5, 10.5, 29.0], "elements": "Si O O O O O Si O O O O O Si Si O Si O O O Si O O O Si O Si Si Si O O Si Si O Si Si Si O O O Si Si O Si O O Si O O O O O Si O Si O O O O Si O Si O Si O O O O O O O O O O O O O O O Hf Hf O O O O O Hf Hf Hf Hf O O O O O O O Hf O Hf Hf O Hf O Hf Hf O O O O O Hf O O O O O O Hf O O O Hf O O Hf Hf O Hf O O Hf O Hf Hf O Hf O O O O O O Hf Hf O O O Ti Sn O O O O O Sn Sn O O O O Ti Sn O O Sn Sn O O", "tags": "110111110011111110000100100001110110001000001000001010101010001011100111111222121221212111212211212222212221112112122112121111122212212211122211111111111111111111111111", "positions_angstrom": [[0.562, 3.64, 10.194], [7.98, 8.023, 14.015], [5.498, 1.942, 7.639], [9.358, 9.83, 12.348], [5.598, 4.333, 13.374], [4.69, 7.843, 11.377], [1.997, 6.136, 9.145], [1.05, 4.892, 15.644], [8.62, 5.064, 6.54], [3.021, 6.167, 7.846], [0.924, 1.013, 12.136], [7.769, 2.813, 13.229], [5.774, 8.872, 10.806], [6.645, 3.556, 12.348], [2.246, 8.69, 11.676], [10.029, 6.404, 12.956], [7.098, 8.783, 11.689], [2.45, 4.68, 5.637], [6.457, 4.384, 7.868], [3.416, 8.642, 6.101], [3.221, 0.674, 7.279], [8.219, 5.826, 9.135], [1.993, 8.897, 6.896], [6.089, 3.212, 6.817], [7.274, -0.017, 13.828], [8.752, 9.887, 7.162], [2.376, 6.126, 6.331], [6.188, 8.374, 7.651], [5.011, 3.895, 5.814], [3.868, 1.692, 9.764], [3.176, 7.365, 11.712], [4.694, 1.365, 11.116], [9.232, 0.253, 5.862], [8.537, 5.347, 10.654], [10.25, 3.98, 16.198], [0.744, 7.982, 7.423], [3.233, 3.182, 7.632], [9.786, 8.64, 7.334], [1.002, 7.424, 8.932], [7.53, 5.58, 7.656], [8.826, 3.444, 6.441], [0.48, 1.343, 7.48], [0.002, 1.269, 5.92], [3.533, 9.895, 5.07], [2.776, 6.318, 10.525], [3.462, 3.5, 6.033], [7.404, 2.807, 5.969], [4.726, 8.61, 7.034], [8.807, 0.345, 8.481], [3.287, 2.171, 5.126], [9.658, 4.194, 10.719], [3.953, 1.818, 8.181], [0.676, 5.267, 12.689], [2.821, 0.724, 5.673], [3.231, 6.501, 13.102], [9.991, 2.781, 5.513], [5.798, 2.468, 11.473], [9.069, 2.975, 7.983], [7.999, 9.217, 12.949], [6.768, 6.92, 7.233], [9.789, 1.638, 8.54], [0.836, 6.633, 6.493], [2.006, 2.15, 12.247], [7.237, 9.408, 6.988], [5.264, 10.4, 10.973], [0.126, 2.111, 9.811], [1.165, 4.728, 9.147], [3.229, 7.18, 5.42], [1.272, 0.677, 5.159], [5.792, 10.334, 17.711], [7.22, 4.678, 11.345], [6.107, 8.566, 9.253], [0.458, 4.989, 19.85], [8.431, 5.086, 19.776], [9.886, 2.802, 15.207], [9.615, 5.028, 23.549], [1.558, 5.034, 23.588], [7.126, 3.286, 21.78], [2.266, 5.109, 17.352], [0.41, -0.222, 23.169], [6.871, 8.363, 16.301], [9.652, 3.278, 21.592], [1.559, 8.527, 23.588], [2.976, -0.241, 18.076], [4.359, 5.04, 23.53], [9.818, -0.154, 19.442], [2.99, 8.532, 22.054], [1.913, 1.572, 18.184], [8.114, 6.727, 15.536], [3.201, 8.468, 19.889], [4.361, 1.539, 23.532], [5.696, 1.467, 19.654], [9.652, 6.78, 21.592], [4.401, 6.784, 21.572], [0.386, 0.243, 17.688], [5.689, 8.634, 19.677], [8.243, 5.036, 22.076], [3.408, 6.829, 17.77], [8.242, 1.536, 22.076], [0.41, 6.78, 23.171], [7.128, 6.788, 21.781], [5.651, -0.212, 23.164], [4.36, 8.537, 23.528], [1.959, 8.354, 18.056], [0.411, 3.279, 23.171], [1.872, -0.22, 21.77], [4.4, 3.283, 21.575], [8.485, 3.09, 18.021], [4.784, 2.576, 15.31], [3.668, 5.052, 19.882], [5.652, 3.287, 23.163], [0.524, 1.655, 19.691], [8.3, -0.255, 18.138], [6.8, 5.037, 23.593], [3.21, 1.558, 19.88], [1.874, 3.283, 21.773], [9.615, 8.536, 23.548], [7.209, 8.489, 18.364], [4.519, 10.216, 14.843], [1.561, 1.529, 23.588], [1.894, -0.144, 14.229], [5.652, 6.787, 23.16], [5.99, 3.537, 18.212], [0.928, 6.519, 17.942], [4.528, 6.879, 19.488], [9.91, 3.358, 19.509], [0.469, 8.589, 19.397], [2.991, 1.532, 22.056], [6.802, 1.539, 23.598], [7.124, -0.211, 21.782], [4.471, 3.19, 19.471], [6.799, 8.539, 23.594], [2.99, 5.035, 22.056], [4.507, -0.218, 19.4], [1.871, 6.783, 21.769], [8.242, 8.538, 22.074], [8.521, 8.464, 19.968], [3.11, 3.329, 17.963], [6.247, 6.431, 18.59], [4.399, -0.214, 21.575], [9.619, 1.529, 23.544], [9.65, -0.224, 21.589], [9.953, 6.713, 19.406], [7.198, 1.527, 18.288], [0.563, 3.499, 17.59], [2.268, 2.945, 13.707], [3.537, 1.438, 12.299], [5.2, 4.298, 15.119], [0.796, 9.552, 12.7], [6.603, 5.318, 15.953], [9.092, 5.039, 16.59], [7.272, 1.353, 16.113], [1.818, 3.344, 11.201], [8.604, 7.069, 17.725], [3.361, 1.278, 14.659], [8.519, 1.549, 14.521], [0.273, 7.754, 13.435], [9.141, 6.546, 11.578], [2.041, 1.422, 16.146], [3.521, 5.041, 15.504], [0.802, -0.128, 15.83], [2.168, 5.049, 13.899], [1.258, 8.693, 16.25], [9.146, 5.783, 14.164], [7.45, 4.921, 17.946], [6.254, 10.141, 15.661], [9.729, 0.034, 14.988], [8.464, 1.501, 19.966]]}, "run_times": ["melt and quench of 2 cells with the learned potential PET-MAD, 64 runs (168 atoms): 2,033 to 5,583 s each on 4 vCPUs (AMD EPYC, Intel Xeon).", "r²SCAN relaxation, 127 runs (168 atoms): 109 to 1,089 s each on 16 vCPUs (AMD EPYC, Intel Xeon).", "HSE06 single point, 3 runs (168 atoms): 490 to 1,494 s each on 16 vCPUs (AMD EPYC, Intel Xeon)."]}